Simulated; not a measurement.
{"formula": "Na3HgAs", "space_group": "P2_1/m", "property": "band gap", "method": {"name": "HSE06, without phonons or spin–orbit coupling, but for the values that name the coupling", "program": "dft", "known_error": "In our tests on 27 semiconductors to which it gave under 1 eV, HSE06 missed the measured gap by 0.2 eV on average."}, "notes": ["HSE06's band edges were sought on its k-mesh, at points where the ground state's bands lie at or near their edges, and where its own levels pointed to a narrower gap. So a place that symmetry doesn't fix is usually taken from those bands, and is only rough.", "The change that spin–orbit coupling makes to the gap is from HSE06 made self-consistent with it.", "Coordinates of k are in the reciprocal axes of the conventional cell."], "values": {"band_gap_eV": 0.4, "gap_type": "indirect", "valence_top_at": "near k = (0.46, 0, 0.28)", "conduction_bottom_at": "near k = (0, 0.25, 0.5)", "least_direct_gap_eV": 0.55, "least_direct_gap_at": "near k = (0, 0.25, 0.5)", "band_gap_with_spin_orbit_eV": 0.36, "least_direct_gap_with_spin_orbit_eV": 0.52}, "structure": {"cell": {"a": 5.966, "b": 5.175, "c": 8.515, "beta": 92.99}, "sites": [["Na", "2e", 0.037, 0.25, 0.2788], ["Na", "2e", 0.3421, 0.25, 0.9154], ["Na", "2e", 0.5583, 0.25, 0.5954], ["Hg", "2e", 0.8438, 0.25, 0.9283], ["As", "2e", 0.5396, 0.25, 0.2482]], "relaxed_in": "r²SCAN+rVV10", "starting_structure": "a calculated one from the Alexandria database"}, "ground_state": {"method": "r²SCAN+rVV10", "program": "dft", "energy_above_hull_meV_per_atom": 72, "band_gap_eV": 0.36, "band_gap_with_spin_orbit_eV": 0.32, "magnetic_order": "none"}, "notes_on_the_results": {"notes": ["The coupling changes the ground state's gap by at most a third, and on average narrows its direct gaps by under a third of the least one, so the bands are taken not to be inverted by it."]}, "run_times": {"this_property": ["HSE06 single point with band energies, 3 runs (10 atoms): from 27 s (18 k-points, bands at 9 k-points) to 46 s (36 k-points, bands at 8 k-points) on 16 vCPUs (Intel Xeon), summing to 1.8 min.", "HSE06+SOC single point with band energies (10 atoms, 36 k-points, bands at 2 k-points): 3.7 min on 32 vCPUs (Intel Xeon).", "Together these used 2.5 vCPU-hours."]}}